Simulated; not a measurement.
{"formula": "Li4WO5", "space_group": "P-1", "property": "point defect", "of": {"defect": "S on O's site", "site": ["O", "2i", 0.1663, 0.8118, 0.5722]}, "method": {"name": "r²SCAN supercell at one k-point, searched from several starting structures in PBEsol, relaxed in VASP, given its energies by single points in our DFT code, corrected for its size, and set against HSE06's band edges", "program": "VASP 6.6.1 for the supercells' structures, with our DFT code for their energies, our DFT code for the band edges and the permittivity, and pydefect 0.10.1 for the correction", "known_error": "This sort of defect wasn't checked systematically, but donors' levels deeper than 0.1 eV were 0.4 eV from measured ones on average, and anion vacancies' 0.6 eV; formation energies were 0.5 eV off for Schottky and Frenkel pairs, nearly all in halides, and a like calculation of neutral oxygen vacancies was 0.8 eV off. All those tests but the oxygen vacancies' had VASP's energies for the supercells, and not our DFT code's. The cells weren't relaxed again in our DFT code, which would usually change the energies only slightly. A capture's relaxation and emission peak are more sensitive to that."}, "notes": ["The remaining notes are on the crystal's structure and ground state.", "In a wide-gap oxide of Ti, V, Nb, Ta, Mo or W, the gap in r²SCAN is typically 0 to 15% below the measured edge of absorption, by our tests."], "caution": "Some of these results are doubtful; see the notes after them.", "structure": {"cell": {"a": 5.059, "b": 5.094, "c": 7.703, "alpha": 108.5, "beta": 101.8, "gamma": 101.29}, "sites": [["Li", "1a", 0, 0, 0], ["Li", "1f", 0.5, 0, 0.5], ["Li", "2i", 0.0703, 0.1929, 0.6977], ["Li", "2i", 0.1945, 0.3846, 0.3893], ["Li", "2i", 0.2788, 0.5965, 0.0982], ["W", "2i", 0.3917, 0.7795, 0.7821], ["O", "2i", 0.0737, 0.6094, 0.8451], ["O", "2i", 0.1663, 0.8118, 0.5722], ["O", "2i", 0.2779, 0.0107, 0.249], ["O", "2i", 0.3684, 0.1752, 0.9583], ["O", "2i", 0.4494, 0.4313, 0.664]], "relaxed_in": "r²SCAN", "starting_structure": "a calculated one from the Open Quantum Materials Database"}, "values": {"host_band_gap_eV": 5.06, "stable_charges": [4, 0], "further_charges_may_be_stable": true, "transition_levels": [{"charges": "+4/0", "above_valence_band_eV": 2.13, "below_conduction_band_eV": 2.93}], "formation_energy_with_fermi_level_at_valence_band_top_eV": {"+4": null, "+2": -1.8, "+1": 0.12, "0": 1.83}, "formation_energy_with_fermi_level_in_mid_gap_eV": 1.83, "growth_for_these_energies": {"favours_the_defect": "most", "chemical_potentials_from_elements_at_0_K_eV": {"S": -0.01, "O": -2.44}, "in_equilibrium_with": ["solid Li₂S from the Materials Project", "solid WS₂ from the Materials Project", "solid Li₂SO₄ from the Materials Project"]}, "capture_of_a_carrier": {"charge_before": 1, "captures": "electron", "zero_phonon_line_eV": 3.35, "relaxation_energy_eV": 1.08, "mean_phonon_energy_meV": 62, "huang_rhys_factor": 17.4, "classical_barrier_to_nonradiative_capture_eV": 1.2, "emission_peak_if_radiative_eV": 2.27, "emission_width_at_300_K_eV": 0.67}}, "ground_state": {"method": "r²SCAN", "program": "our DFT code", "energy_above_hull_meV_per_atom": 0, "magnetic_order": "none"}, "notes_on_the_results": {"notes": ["Charges from +4 to −2 were calculated, in a supercell of 100 atoms whose images lie 10.1 Å apart. There, at one mean-value k-point, away from Γ, VASP relaxed 26 defect structures with PBEsol, and then, with r²SCAN, the best at each charge that the defect held. A relaxation stops, often at its first step in the second functional, once it is predicted to gain under 4 meV more in the first or 8 meV in the second, and that gain is counted. One that runs out of steps may have up to 50 meV left. The size correction (after Kumagai and Oba) uses a static permittivity of 15 to 23 by axis. Of three sites it is on the one that is lowest at a charge of 0, by 0.03 and 0.08 eV in PBEsol. Its other charges were started only there, and on another site its levels may differ. Of the five sites that O has, only three were calculated.", "Aligned by the mean electrostatic potential, HSE06's valence-band top lies 0.77 eV below r²SCAN's, and its conduction-band bottom 0.41 eV above r²SCAN's, whose gap is 3.87 eV with the supercell's settings. These values leave out spin–orbit coupling, which narrows the ground state's gap by 0.07 eV. Unless it is said below, a deep level stays put while those edges move, so its depth changes by that edge's shift.", "The formation energies and levels are from single points in our DFT code with r²SCAN, at the same k-point, on the structures that VASP relaxed: the perfect cell's and the defect's at charges of +4, +3, +2, +1, 0, −1 and −2. The elements' energies are our DFT code's too, as the chemical potentials are. The structures, the spins, the orbitals that decide which states count and the relaxation that follows a capture are VASP's. So are r²SCAN's own gap and band edges above, and the energy by which the perfect crystal traps a carrier, which therefore compares only roughly with the energies here.", "The level (+4/0) takes more than one electron at once, but a charge between may be stable, so a negative U isn't shown.", "At a charge of 0, it has 5 Li at 2.24 to 2.35 Å and 1 W at 2.24 Å, where O had 1 W at 1.85 Å and 5 Li at 2.03 to 2.24 Å, and lies 0.3 Å off the site. At a charge of −2, it has 5 Li at 2.21 to 2.30 Å and 1 W at 2.33 Å, where O had 1 W at 1.85 Å and 5 Li at 2.03 to 2.24 Å. At a charge of +4, it has 2 O at 1.61 to 1.64 Å and 1 Li at 2.16 Å, where O had 1 W at 1.85 Å and 5 Li at 2.03 to 2.24 Å (of which 4 Li are now 2.33 to 3.04 Å away and 1 W is now 3.73 Å away), and lies 1.6 Å off the site, and one Li atom has moved 1.3 Å away from the defect's site.", "At a charge of +2 it or the atoms near it can rearrange, but the best such structure that was found misses being stable by 0.63 eV where it comes nearest: it has 1 O at 1.75 Å and 1 Li at 2.22 Å, where O had 1 W at 1.85 Å and 5 Li at 2.03 to 2.24 Å (of which 4 Li are now 2.30 to 2.54 Å away and 1 W is now 2.34 Å away), and lies 0.3 Å off the site, and one O atom has moved 0.8 Å towards the defect's site.", "At a charge of +1 the defect can capture an electron from the conduction-band bottom, which frees 3.35 eV. The atoms then move, by 3.0 amu^½ Å in mass-weighted distance, and give 1.08 eV to phonons, so the emission peaks at 2.27 eV. Of that relaxation, 0.43 eV is the correction for the cell's size, mostly for the ions' polarisation beyond it. The motion and its forces are only those within the cell. By the forces that set off that motion, the phonons' mean energy is 62 meV, and so the Huang–Rhys factor is 17. That makes the band 0.61 eV wide at half its height in the cold, and 0.67 eV at 300 K. The two states' parabolas cross 1.2 eV up, which is the classical barrier to capture without light. Any error in HSE06's gap passes into these energies. This capture is at the level (+1/0), 1.71 eV above the valence-band top and 3.35 eV below the conduction-band bottom. That isn't among the levels above, since the state at a charge of +1 misses being stable by 0.42 eV where it comes nearest. In that state, with one unpaired electron and 57% of the atoms' spin on one S, it has 5 Li at 2.26 to 2.43 Å and 1 W at 2.38 Å, where O had 1 W at 1.85 Å and 5 Li at 2.03 to 2.24 Å, and lies 0.3 Å off the site. Stiff modes rule the phonons' mean energy, so the Huang–Rhys factor is a lower bound. The electron is taken from its band's edge, though by this method it first traps itself in this crystal, by 0.86 eV, which would lower the zero-phonon line by as much. In our tests in GaN, this method's emission peaks were 0.15 to 0.9 eV too low.", "At a charge of −2, but for the move of the conduction-band bottom to HSE06's, electrons are bound hardly more deeply than in the perfect crystal, if at all, and may lie on the host. So that charge isn't counted. Whether a charge more negative than 0 is stable isn't known, since that turns on an energy that this method can't give.", "These numbers aren't settled, and are only for information. With the Fermi level at the valence-band top, the formation energy came out at 6.33 eV at a charge of −1 and 10.53 eV at −2. Counted from the valence-band top, the runs put the level (0/−2) at 4.35 eV.", "O₂ is taken as no richer than at 1000 K and 1 bar, and all else is at 0 K. With the Fermi level near enough to the valence-band top its energy is below zero, so it would form until it had pushed the Fermi level back.", "The size correction reaches 1.6 eV, so the energy at a charge of +4 is less sure. No charge more positive than +4 was calculated, though it may reach one, so a level may be missing, and the formation energy too high. An electron that might trap itself beside it wasn't sought. Only the nearest neighbours are listed, so longer bonds may be left out. In such a compound of W, HSE06's gap may be too wide as well as too narrow, and the levels' depths err with it. The edges' error also passes into the formation energies of charged states, and of those with a shallow or localised carrier.", "At one or more charges, the potentials at the distant atoms, on which the correction for the supercell's size is aligned, disagree among themselves. So that correction is unusually uncertain there, and the values that it's likeliest to spoil aren't given.", "With two or more holes, this defect may have a lower structure than the search found, since the atoms around it can then bond or move in more ways than were tried. So the values that this is likeliest to change aren't given, and the others are for the structures that were found.", "The remaining notes are on the crystal's structure and ground state.", "Learned potentials relaxed some other structures of this formula and put them higher, and DFT didn't calculate them, so one may still be lower."]}, "run_times": {"this_property": ["Our DFT code, r²SCAN single point (20 atoms, 72 k-points): 14 s on 4 vCPUs (AMD EPYC).", "Our DFT code, HSE06 single point with band energies (20 atoms, 40 k-points, bands at 7 k-points): 95 s on 16 vCPUs (AMD EPYC).", "Our DFT code, r²SCAN single point with band energies (20 atoms, 120 k-points, bands at 4 k-points): 5 s on 16 vCPUs (AMD EPYC).", "Our DFT code, r²SCAN DFPT Γ-point phonons, permittivity and Born charges with their ground state (20 atoms, 72 k-points, further k-points of its own for the field's response): 46 s on 16 vCPUs (AMD EPYC).", "pydefect, finite-size charge corrections, 28 runs: 2 to 3 s each on 4 vCPUs (AMD EPYC), summing to 58 s.", "Our DFT code, r²SCAN single point, 8 runs (100 atoms, 1 k-point): from 15 s to 42 s (spin-polarised, charged cell) on 4 vCPUs (Intel Xeon), summing to 3.3 min.", "Its runs, timed or not, include those on the perfect crystal, and any on an element, but not those behind its hull of competing phases."]}}